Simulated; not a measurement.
{"material": "P-3m1 PtSe₂(0001) on Im-3m Ta(110)", "family": "joints between two conductors", "design": {"substrate": "Ta", "film": "PtSe2", "fit": 1}, "method": "One abrupt interface between two stoichiometric slabs in vacuum, at 0 K, with the film strained to the substrate. Indices are on the axes of each space group's standard setting. Each crystal was relaxed beforehand in r²SCAN+rVV10 in VASP. The learned potential PET-MAD ranked its faces and endings, and with D3 chose the arrangement, and but for magnetic metals and some other magnets set the film's thinning and inner displacements and each slab's far face, which DFT holds as they are. r²SCAN+rVV10 in our DFT code (PAW, 480 eV, dipole correction) relaxed up to 6 Å on each side of the interface, and the same atoms of each slab alone, for up to three pairs of endings. The values are those of the pair with the highest work of separation less the cost of its two cuts, which is the potential's less what the bare slabs gain in DFT.", "check_against_measurements": {"summary": "The works were compared with published values for 30 pairs. The 6 pairs of solid elements, whose values rest on estimated surface energies, were 0.27 J/m² off (root mean square), but the 24 of a metal on a carbide, nitride or boride, mostly measured as liquid drops and then raised by 28% (the median by which the solid metals' calculated surface energies exceed their liquids' measured surface tensions), were 1.3 J/m² too high on average, and their differences hardly beat predicting none (1.15 against 1.26 J/m²). The work functions of 41 faces, nearly all of elements, were 0.31 eV off, and 0.11 eV too low on average. Works between other compounds, and the distance, are unchecked. About a fifth of the library was added after this comparison: most of its magnets, ordered alloys and semimetals, every crystal of over 24 atoms, and those with Pr, Nd or a noble gas.", "properties": {"work of separation": {"bar": "missed, with an error in a change of 1.18 J/m², against a bar of 0.45 and 1.44 for predicting no change", "least_change_taken_as_resolved": "1.45 J/m²"}, "contact potential": {"bar": "missed, with an error in a change of 0.41 eV, against a bar of 0.30 and 0.82 for predicting no change", "least_change_taken_as_resolved": "0.45 eV"}}}, "warnings": ["Nothing tests how far the two crystals would react in time, or whether this interface could be grown. Other faces, endings or oxygen contents can give very different values."], "caution": "Some of these results are doubtful; see the notes after them.", "substrate": {"formula": "Ta", "space_group": "Im-3m", "lattice_lengths_A": [3.294, 3.294, 3.294], "face": "(110)", "cells_in_the_ending": 1, "outer_planes_before_relaxing": "Ta, Ta at 2.3 Å", "bare_work_function_eV": 4.96}, "film": {"formula": "PtSe2", "space_group": "P-3m1", "lattice_lengths_A": [3.73, 3.73, 5.346], "face": "(0001)", "cells_in_the_ending": 1, "outer_planes_before_relaxing": "Se, Pt at 1.3 Å, Se at 2.6 Å", "on_the_relaxed_bare_face": "each element's outermost atom lies at a depth of 0.0 Å for Se and 1.3 Å for Pt", "note": "The lattice lengths are the unstrained crystal's, and the bare levels the strained film's.", "bare_work_function_eV": 4.96}, "fit": "5 cells of PtSe₂(0001) on 8 of Ta(110), with [1-100] along [001], in 61.4 Å² and 85 atoms; the film is strained by +2.0% and −0.1% in the plane and −1.3% along its normal", "values": {"work_of_separation_J_per_m2": 2.24, "shortest_distance_across_A": 2.55, "contact_potential_eV": 0.0}, "standard_errors": {"contact_potential_eV": 0.12}, "definitions": {"work_of_separation_J_per_m2": "The energy to part the interface into two relaxed slabs, with the film still strained.", "shortest_distance_across_A": "The shortest distance between an atom of the substrate and one of the film.", "contact_potential_eV": "The film's work function less the substrate's, on the bare faces that join.", "standard_errors": "Rough allowances for tied endings, a field in a slab, charge in r²SCAN's bands or a semimetal's gap on the k-mesh. They aren't statistical, and leave out the method's own error."}, "search": ["the learned potential PET-MAD, with D3's dispersion, relaxed 32 placings, and has a work of separation of 2.50 J/m² for this one", "PtSe₂ ends, before relaxing and in one cell of its face, in Se, Pt at 1.3 Å, Se at 2.6 Å"], "other_endings": [], "bonding": "shortest distance across 2.55 Å (Se–Ta, the film's atom first); contacts within 1.17 times their covalent radii and 0.7 Å of both atoms' shortest: Se–Ta 19.6 per nm² at 2.55–3.01 Å", "structure": {"cell_A": [[-3.804, -5.379, 0.0], [5.705, -8.069, 0.0], [0.0, 0.0, 38.4]], "symbols": "Ta Ta Ta Ta Ta Ta Ta Ta Ta Ta Ta Ta Ta Ta Ta Ta Ta Ta Ta Ta Ta Ta Ta Ta Ta Ta Ta Ta Ta Ta Ta Ta Ta Ta Ta Ta Ta Ta Ta Ta Se Pt Se Se Pt Se Se Pt Se Se Pt Se Se Pt Se Se Pt Se Se Pt Se Se Pt Se Se Pt Se Se Pt Se Se Pt Se Se Pt Se Se Pt Se Se Pt Se Se Pt Se", "substrate_atoms": 40, "positions_from_the_learned_potential_A": [[0.95, -10.76, 7.05], [1.9, -9.41, 9.25], [0.95, -10.76, 11.62], [1.91, -9.4, 13.94], [0.94, -10.75, 16.14], [0.0, -8.07, 7.05], [0.95, -6.72, 9.25], [-0.0, -8.07, 11.62], [0.95, -6.73, 14.01], [-0.0, -8.06, 16.34], [-0.95, -5.38, 7.05], [0.0, -4.04, 9.25], [-0.95, -5.38, 11.62], [0.02, -4.02, 13.94], [-0.93, -5.39, 16.14], [-1.9, -2.69, 7.05], [-0.95, -1.35, 9.25], [3.8, -10.76, 11.62], [-0.94, -1.34, 13.99], [-1.94, -2.74, 16.19], [2.85, -8.07, 7.05], [3.8, -6.72, 9.25], [2.85, -8.07, 11.62], [3.79, -6.74, 13.95], [2.9, -8.11, 16.21], [1.9, -5.38, 7.05], [2.85, -4.04, 9.25], [1.9, -5.38, 11.62], [2.85, -4.03, 14.01], [1.92, -5.38, 16.34], [0.95, -2.69, 7.05], [-1.9, -6.72, 9.25], [0.95, -2.69, 11.62], [-1.91, -6.75, 13.95], [0.89, -2.66, 16.22], [0.0, -0.0, 7.05], [-2.85, -4.04, 9.25], [5.71, -8.07, 11.62], [-2.86, -4.05, 13.92], [-3.76, -5.33, 16.31], [-2.23, -3.19, 31.35], [2.6, -9.28, 30.06], [1.34, -11.06, 28.79], [-2.19, -3.13, 26.11], [2.63, -9.22, 24.83], [1.37, -11.01, 23.55], [-2.08, -2.97, 21.19], [2.68, -9.14, 19.86], [1.42, -10.98, 18.6], [-2.61, -6.96, 31.35], [-3.49, -4.97, 30.06], [-0.95, -1.38, 28.79], [-2.57, -6.9, 26.11], [-3.46, -4.92, 24.83], [-0.91, -1.32, 23.55], [-2.57, -6.84, 21.1], [-3.41, -4.86, 19.89], [-0.98, -1.42, 18.16], [0.43, -9.11, 31.35], [-0.45, -7.13, 30.06], [2.1, -3.53, 28.79], [0.47, -9.05, 26.11], [-0.41, -7.07, 24.83], [2.13, -3.48, 23.55], [0.49, -8.97, 21.16], [-0.4, -7.01, 19.91], [2.17, -3.54, 18.32], [0.81, -5.34, 31.35], [-0.07, -3.36, 30.06], [-1.33, -5.14, 28.79], [0.85, -5.28, 26.11], [-0.03, -3.3, 24.83], [-1.29, -5.09, 23.55], [0.93, -5.24, 21.16], [0.03, -3.23, 19.87], [-1.28, -5.03, 18.61], [3.86, -7.49, 31.35], [2.98, -5.51, 30.06], [1.72, -7.3, 28.79], [3.89, -7.44, 26.11], [3.01, -5.45, 24.83], [1.75, -7.24, 23.55], [3.94, -7.41, 21.1], [3.06, -5.42, 19.91], [1.67, -7.21, 18.33]], "relaxed_positions_A": [[0.95, -10.76, 7.05], [1.9, -9.41, 9.25], [0.95, -10.76, 11.62], [1.91, -9.4, 13.9], [0.94, -10.75, 16.12], [0.0, -8.07, 7.05], [0.95, -6.72, 9.25], [0.0, -8.07, 11.62], [0.95, -6.72, 13.96], [-0.01, -8.06, 16.31], [-0.95, -5.38, 7.05], [0.0, -4.04, 9.25], [-0.95, -5.38, 11.62], [0.01, -4.03, 13.9], [-0.94, -5.39, 16.13], [-1.9, -2.69, 7.05], [-0.95, -1.35, 9.25], [3.8, -10.76, 11.62], [-0.94, -1.34, 13.96], [-1.95, -2.76, 16.2], [2.85, -8.07, 7.05], [3.8, -6.72, 9.25], [2.85, -8.07, 11.62], [3.79, -6.74, 13.9], [2.91, -8.13, 16.23], [1.9, -5.38, 7.05], [2.85, -4.04, 9.25], [1.9, -5.38, 11.62], [2.85, -4.04, 13.96], [1.92, -5.39, 16.3], [0.95, -2.69, 7.05], [-1.9, -6.72, 9.25], [0.95, -2.69, 11.62], [-1.91, -6.74, 13.91], [0.88, -2.66, 16.23], [0.0, -0.0, 7.05], [-2.85, -4.04, 9.25], [5.71, -8.07, 11.62], [-2.86, -4.05, 13.91], [-3.76, -5.33, 16.3], [-2.22, -3.17, 31.41], [2.6, -9.26, 30.12], [1.34, -11.04, 28.86], [-2.19, -3.11, 26.17], [2.64, -9.2, 24.89], [1.37, -10.99, 23.61], [-2.11, -3.0, 21.24], [2.66, -9.16, 19.95], [1.44, -10.98, 18.61], [-2.6, -6.94, 31.41], [-3.48, -4.95, 30.12], [-0.94, -1.36, 28.86], [-2.57, -6.88, 26.17], [-3.45, -4.9, 24.89], [-0.91, -1.3, 23.61], [-2.54, -6.85, 21.15], [-3.41, -4.85, 19.97], [-0.97, -1.4, 18.21], [0.44, -9.09, 31.41], [-0.44, -7.1, 30.12], [2.1, -3.51, 28.86], [0.47, -9.03, 26.17], [-0.41, -7.05, 24.89], [2.14, -3.46, 23.61], [0.51, -8.99, 21.17], [-0.4, -7.01, 19.95], [2.23, -3.54, 18.32], [0.82, -5.32, 31.41], [-0.06, -3.34, 30.12], [-1.32, -5.12, 28.86], [0.86, -5.26, 26.17], [-0.03, -3.28, 24.89], [-1.29, -5.07, 23.61], [0.89, -5.22, 21.17], [0.01, -3.25, 19.95], [-1.3, -5.01, 18.62], [3.86, -7.47, 31.41], [2.98, -5.49, 30.12], [1.72, -7.28, 28.86], [3.9, -7.41, 26.17], [3.02, -5.43, 24.89], [1.76, -7.22, 23.61], [3.92, -7.39, 21.15], [3.06, -5.42, 19.94], [1.65, -7.16, 18.32]], "largest_force_eV_per_A": 0.031}, "notes_on_the_results": {"warnings": ["PtSe₂ has few states at its Fermi level, which its faces, strain or doping can therefore move, and it's calculated without spin–orbit coupling. On this k-mesh its slab shows a gap of 0.23 eV, within which that level is unsure, and the standard errors allow half of it.", "The calculated cell of PtSe₂ differs in shape from its measured one by over 5%, so the fit and the strains may not be the real crystal's."]}, "run_times": ["structure search with the learned potential PET-MAD and D3 (85 atoms): 123 s on 16 vCPUs (AMD EPYC).", "r²SCAN+rVV10 relaxation of a slab in our DFT code, 3 runs (40 to 85 atoms): 47 to 444 s each on 16 vCPUs (AMD EPYC).", "r²SCAN+rVV10 single point of a slab in our DFT code (85 atoms): 244 s on 60 vCPUs (AMD EPYC).", "r²SCAN+rVV10 single point of a slab in our DFT code, 2 runs (40 to 45 atoms): 76 to 104 s each on 16 vCPUs (AMD EPYC)."]}